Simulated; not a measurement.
{"formula": "K3H2I3", "space_group": "C2/m", "property": "effective masses", "method": {"name": "r²SCAN+rVV10 without spin–orbit coupling or phonons, as the bare bands' conductivity masses, averaged over each edge's carriers at 300 K", "program": "The DFT code and BoltzTraP2 26.3.1", "known_error": "In our tests against HSE06 with spin–orbit coupling, r²SCAN's mean masses were 8% off for the electrons of 12 semiconductors and 13% off for the holes of nine, which were mostly too light."}, "notes": ["A carrier's mass is the harmonic mean over directions.", "The distance to the next band is the least at one k-point, among the states within 0.1 eV of the edge.", "Spin–orbit coupling on its heavy atoms can change the masses markedly.", "Coordinates of k are in the reciprocal axes of the conventional cell.", "The remaining notes are on the crystal's structure and ground state.", "The gap in r²SCAN+rVV10 is typically 20 to 30% too narrow, by our tests.", "With spin–orbit coupling a gap in r²SCAN+rVV10 is usually too narrow, so it needn't be nearer the real one than the gap without."], "structure": {"cell": {"a": 6.993, "b": 6.95, "c": 12.309, "beta": 100.87}, "sites": [["K", "2a", 0, 0, 0], ["K", "4i", 0.4021, 0, 0.713], ["H", "4i", 0.4491, 0, 0.4834], ["I", "2b", 0, 0.5, 0], ["I", "4i", 0.0952, 0, 0.2921]], "relaxed_in": "r²SCAN+rVV10", "starting_structure": "a calculated one from the Alexandria database"}, "values": {"electron_mass_mₑ": 0.55, "electron_masses_by_direction_mₑ": {"along b": 0.44, "at 24° from a": 0.47, "at 3° from [101]": 0.99}, "electron_density_of_states_mass_mₑ": 0.58, "effective_density_of_conduction_states_at_300_K_per_cm3": 1.1e+19, "conduction_bottom_at": "Γ", "distance_to_the_next_conduction_band_eV": 0.44, "hole_mass_mₑ": 2.5, "hole_masses_by_direction_mₑ": {"at 6° from the normal to the bc plane": 1.7, "along b": 2.5, "at 6° from c": 4.8}, "hole_density_of_states_mass_mₑ": 3.1, "effective_density_of_valence_states_at_300_K_per_cm3": 1.4e+20, "valence_top_at": "zone-boundary point k = (0, 0, 0.5)", "distance_to_the_next_valence_band_eV": 0.0}, "ground_state": {"method": "r²SCAN+rVV10", "program": "dft", "energy_above_hull_meV_per_atom": 38, "magnetic_order": "none"}, "notes_on_the_results": {"notes": ["The remaining notes are on the crystal's structure and ground state.", "The crystal's relaxation began in space group P-1 with 8 atoms in the primitive cell, and ended within 0.03 Å of the higher symmetry of space group C2/m."]}, "run_times": {"this_property": ["r²SCAN+rVV10 single point with band energies, 5 runs (8 atoms, 36 k-points): from 5 s (bands at 106 k-points) to 21 s (bands at 320 k-points) on 16 vCPUs, summing to 68 s.", "BoltzTraP2, band interpolation and Boltzmann transport (8 atoms, 9 bands, 621 irreducible k-points): 9 s on 4 vCPUs (AMD EPYC).", "Together these used 19 vCPU-minutes."]}}